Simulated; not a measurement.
{"formula": "Y4ZrAs5", "space_group": "I4/m", "property": "relaxed structure and formation energy", "method": {"name": "r²SCAN", "program": "dft", "known_error": "On compounds other than oxides and halides in our tests, it missed measured formation enthalpies by 0.06 eV per atom and volumes by 1.6% on average. Its competing phases and elements may have used any of our builds. Put on one zero, their energies agreed within 0.13 meV per atom in nine of ten, but about one magnetic run in fifty ended in another state."}, "notes": ["A learned potential took the relaxation's first steps, and DFT finished it. No distortion of lower symmetry was looked for, except any that an order of spins or orbitals brings, so the crystal may be unstable against one.", "The hull is built from a list of measured and predicted phases of these elements, in the same method. Most of those were relaxed by a learned potential and then loosely by DFT, which in a few left the potential's cell as it was.", "In our tests the cohesive energies of 22 transition metals missed by 0.4 eV per atom on average, and a compound carries its elements' errors in proportion.", "The states at the Fermi level are averaged over about 0.1 eV.", "A label such as As1 counts that element's sites, in the structure's order.", "The formation energy is relative to hcp Y (ferromagnetic in r²SCAN, unlike the real metal; the moments lower that metal by about 40 meV per Y atom), ω-Zr (lower in r²SCAN than its usual form) and black As (not its usual form).", "Our list of phases has no other structure of this formula, so none was compared."], "structure": {"cell": {"a": 9.068, "c": 5.739}, "sites": [["Y", "8h", 0.1996, 0.4025, 0], ["Zr", "2a", 0, 0, 0], ["As", "2b", 0, 0, 0.5], ["As", "8h", 0.0975, 0.7087, 0]], "relaxed_in": "r²SCAN", "before_relaxation": {"source": "a calculated one from the Alexandria database", "space_group": "I4/m", "cell": {"a": 9.084, "c": 5.755}, "sites": [["Y", "8h", 0.1995, 0.4028, 0], ["Zr", "2a", 0, 0, 0], ["As", "2b", 0, 0, 0.5], ["As", "8h", 0.0978, 0.7084, 0]]}}, "values": {"formation_energy_eV_per_atom": -1.703, "energy_above_hull_meV_per_atom": 16, "cohesive_energy_eV_per_atom": 5.36, "band_gap_eV": 0.0, "states_at_fermi_level_per_eV_per_atom": 0.21, "unenhanced_sommerfeld_coefficient_mJ_per_K2_per_mol_of_atoms": 0.5, "density_g_per_cm3": 5.78, "volume_Å3_per_atom": 23.6, "magnetic_order": "none", "dimensions_of_bonding": 3, "is_polar": false, "nearest_neighbours_Å": {"Zr–As": 2.79, "Y–As": 2.86}, "neighbours": {"Y": "6 As at 2.86 to 2.93 Å [YAs₆ octahedron]", "Zr": "6 As (4 at 2.79 and 2 at 2.87 Å) [ZrAs₆ octahedron]", "As1": "4 Y at 2.86 Å and 2 Zr at 2.87 Å", "As2": "1 Zr at 2.79 Å and 5 Y at 2.87 to 2.93 Å"}, "lowest_mixture_of_other_formulas": [{"formula": "YAs", "space_group": "Fm-3m", "share_of_atoms": 0.8, "formation_energy_eV_per_atom": -1.816, "structure_is_from": "the Materials Project"}, {"formula": "ZrAs", "space_group": "P6_3/mmc", "share_of_atoms": 0.2, "formation_energy_eV_per_atom": -1.332, "structure_is_from": "the Materials Project"}], "energy_above_that_mixture_meV_per_atom": 16}, "notes_on_the_results": {"notes": ["Through its 6 As, Y shares edges with 9 Y and 3 Zr, and corners with 5 Y (Y–As–Y 176 to 180°) and 1 Zr. Through its 6 As, Zr shares edges with 12 Y, and corners with 4 Y and 2 Zr (Zr–As–Zr 180°).", "No lower state came from starting with parallel or opposed spins."]}, "run_times": {"relaxation_and_ground_state": ["The learned potential PET-MAD, first guess at the structure, which DFT may not use (10 atoms): 12 s on 4 vCPUs (AMD EPYC).", "r²SCAN single point, 7 runs (10 atoms): from 9 s (160 k-points, light settings) to 19 s (384 k-points) on 4 vCPUs (AMD EPYC), summing to 96 s.", "r²SCAN single point, 3 runs (20 atoms, spin-polarised, light settings): from 13 s (80 k-points) to 28 s (96 k-points) on 16 vCPUs (AMD EPYC), summing to 60 s.", "r²SCAN relaxation (10 atoms, 160 k-points, 4 steps): 9 s on 16 vCPUs (AMD EPYC).", "r²SCAN single point with band energies (10 atoms, 180 k-points, bands at 125 k-points): 10 s on 16 vCPUs (AMD EPYC).", "Together these used 28 vCPU-minutes."]}}